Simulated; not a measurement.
{"material": "Hf0.5Zr0.5O2 with Sn on 6.25% of the cation sites and uncompensated vacancies on 3.12% of the O sites, stress-free", "series": ["Hf0.5Zr0.5O2 with 2 Sn on cation sites and n uncompensated anion vacancies, in a cell of 32 formula units, stress-free: the number n changes", "Hf0.5Zr0.5O2 with 2 X on cation sites and 2 uncompensated anion vacancies, in a cell of 32 formula units, stress-free: the element X changes", "Fluorite oxides with 2 Sn on cation sites and 2 uncompensated anion vacancies, in a cell of 32 formula units, stress-free: the host changes"], "method": "Plane-wave PAW DFT in our DFT code, with static nuclei, in a neutral periodic cell of 32 formula units, Hf15Zr15Sn2O62. Structures were searched with the learned potential PET-MAD, which also proposed the steps, and relaxed on r²SCAN+rVV10's forces at the k-point (¼, ¼, ¼). Values in r²SCAN, PBEsol and LDA are each relaxed again in that functional, on its own lattice, and HSE06's are single points on the r²SCAN+rVV10 structures. Energies, gaps and charges are taken on four k-points that include Γ, after a search for lower electronic states, which also tries spin in the main method, and in the others if the gap is narrow. A gap is between the last filled and the first empty level there, a defect's included. The smooth cutoff is centred at 570 eV, or 510 eV in HSE06. The cell's edges are free and its angles held, but for the monoclinic phase's own. The polar phase's long axis is a, its polar and spacer layers alternate along b, and its polar axis is c. Space groups are those of the pure oxides. Each phase was tested for a plateau by relaxing its atoms further, towards 0.001 eV/Å, and then its cell if they moved, and any fall of over 0.5 meV per formula unit was kept. The cations are in one fixed quasi-random arrangement. Coordinations are Hoppe's effective ones, with their weighted bond lengths. Uncompensated vacancies were put in one at a time, and r²SCAN+rVV10 tried each on every distinct site of each stress-free phase. The search for the tetragonal phase leans against forms in which Hf and Zr lose their eighth bond, and of two searches for a sevenfold phase, one that keeps it whole is preferred to one that half collapses. Two cells' levels are lined up by the mean electrostatic potential at their O atoms. There is no vibrational, surface or interface energy.", "known_errors": ["The checks against measurements give mean differences, for r²SCAN+rVV10 unless another method is named. Our marks were set beforehand. A value's is in brackets, and changes between compositions or stresses have to be within 50% of their size, with 80% going the right way.", "The polar phase's lattice constants, against measured ones of HfO2 with Ce, Y or Zr and of ZrO2: 0.6% off on 16 values (mark 1%). This met our marks.", "The HSE06 gap, against a film of Hf0.5Zr0.5O2: 6% too high on 1 value (mark 10%). This met our marks.", "The tetragonal phase's energy over the monoclinic's at 0 K, against the heats of that change in hot HfO2 and ZrO2: 28% too high on 2 values (mark 30%); the change is 98% off. This missed our marks.", "Whether the dopants with which one lab found a high remanent polarisation (Y, La, Sr, Ba, Nd, Sm and Er) favour polar over monoclinic HfO2, at 6.25%, more than those with a low one (Al, Ga, In, Mg, Co and Ni): 42 of 42 pairs go the right way. This met our marks. The order within either group wasn't tested.", "Which way HfO2's phases move with more Y, Sr, Ba, Mg or Ce, against experiment: 5 of 6 go the right way. This met our marks. The wrong one is Mg's.", "Other dopants weren't checked, nor the effects of vacancies or strain.", "VASP's r²SCAN+rVV10 differs by 6% on 23 energies (of 36 meV per formula unit on average).", "In undoped crystals, on 33 energies (of 47 meV per formula unit on average), the differences from the RPA are 6% for r²SCAN+rVV10, 33% for r²SCAN, 13% for PBEsol, 35% for LDA and 50% for HSE06.", "A doped cell's stress-free phases are searched twice, the second time harder. So a lower form may remain.", "Another quasi-random arrangement of the dopants changed 84 energies between phases by 24% on average, and 28 meV per formula unit at most."], "doubts": ["Some of these results are doubtful; see the notes after them."], "energy_over_the_polar_phase_meV_per_formula_unit": {"monoclinic (P2₁/c)": {"r²SCAN+rVV10": -20.1, "r²SCAN": -33.1, "PBEsol": -34.5, "LDA": -24.6, "HSE06": -41.8, "methods_agree_on_the_sign": "yes"}, "antipolar orthorhombic (Pbca)": {"r²SCAN+rVV10": -11.6, "r²SCAN": -7.0, "PBEsol": -10.0, "LDA": -12.6, "HSE06": -3.6, "methods_agree_on_the_sign": "yes"}, "tetragonal (P4₂/nmc)": {"r²SCAN+rVV10": 29.1, "r²SCAN": 31.0, "PBEsol": 26.4, "LDA": 17.2, "HSE06": 27.7, "methods_agree_on_the_sign": "yes"}, "non-polar orthorhombic (Pbcn)": {"r²SCAN+rVV10": 112.5, "r²SCAN": 76.9, "PBEsol": 115.8, "HSE06": 58.6, "methods_agree_on_the_sign": "yes among these, but there is no value in LDA"}}, "lowest_of_these": {"r²SCAN+rVV10": "monoclinic", "r²SCAN": "monoclinic", "PBEsol": "monoclinic", "LDA": "monoclinic", "HSE06": "monoclinic"}, "changes": {"from": "Hf0.5Zr0.5O2 with Sn on 6.25% of the cation sites, stress-free", "the monoclinic (P2₁/c) phase's energy over the polar phase's, in meV per formula unit": {"r²SCAN+rVV10": 14.2, "r²SCAN": 17.8, "PBEsol": 16.6, "LDA": 14.3, "HSE06": 19.4, "methods_agree_on_the_sign": "yes"}, "the antipolar orthorhombic (Pbca) phase's energy over the polar phase's, in meV per formula unit": {"r²SCAN+rVV10": 3.8, "r²SCAN": 3.7, "PBEsol": 2.6, "LDA": 2.4, "HSE06": 4.2, "methods_agree_on_the_sign": "yes"}, "the tetragonal (P4₂/nmc) phase's energy over the polar phase's, in meV per formula unit": {"r²SCAN+rVV10": -21.2, "PBEsol": -20.1, "LDA": -19.9, "HSE06": -20.7, "methods_agree_on_the_sign": "yes", "note": "The other case's record lists a doubt on this."}, "the non-polar orthorhombic (Pbcn) phase's energy over the polar phase's, in meV per formula unit": {"r²SCAN+rVV10": 50.3, "r²SCAN": 54.9, "PBEsol": 53.6, "HSE06": 64.2, "methods_agree_on_the_sign": "yes among these, but there is no value in LDA", "note": "The other case's record lists a doubt on this."}, "the polar phase's gap, in eV": {"r²SCAN+rVV10": -1.45, "r²SCAN": -1.44, "PBEsol": -1.2, "LDA": -1.25, "HSE06": -1.9, "methods_agree_on_the_sign": "yes"}, "the polar phase's last filled and first empty levels, in eV": {"HSE06": [1.6, -0.3]}}, "phases": {"polar orthorhombic (Pca2₁)": {"search": "The last vacancy had 63 distinct sites, and r²SCAN+rVV10 refined 6.", "r²SCAN+rVV10": {"a_b_c_A": [5.272, 5.023, 5.081], "volume_per_cation_site_A3": 33.63, "by_element": {"Sn": {"coordination": 4.8, "bond_A": 2.269, "bader_charge_e": 1.45}, "Hf": {"coordination": 6.6, "bond_A": 2.125, "bader_charge_e": 2.72}, "Zr": {"coordination": 6.6, "bond_A": 2.139, "bader_charge_e": 2.68}, "O": {"coordination": 3.3, "bond_A": 2.135, "bader_charge_e": -1.35}}, "mean_anion_shifts_from_fluorite_A": {"tetragonal_along_a": 0.356, "polar_along_c": 0.275, "antipolar_along_c": 0.283}, "rms_shift_from_the_pure_phase_A": 0.11}, "r²SCAN": {"a_b_c_A": [5.29, 5.037, 5.096]}, "PBEsol": {"a_b_c_A": [5.263, 5.02, 5.076]}, "LDA": {"a_b_c_A": [5.217, 4.981, 5.033]}, "gap_eV": {"r²SCAN+rVV10": 2.86, "r²SCAN": 2.86, "PBEsol": 2.44, "LDA": 2.44, "HSE06": 3.51}, "lowest_sites_found": [{"what": "anion vacancy", "bonded_sites": ["Hf", "Sn", "Zr"], "nearest_dopant_A": 2.0, "nearest_vacancy_A": 6.9}, {"what": "anion vacancy", "bonded_sites": ["Hf", "Sn", "Zr"], "nearest_dopant_A": 2.0, "nearest_vacancy_A": 6.9}]}, "monoclinic (P2₁/c)": {"search": "The last vacancy had 63 distinct sites, and r²SCAN+rVV10 refined 6.", "r²SCAN+rVV10": {"a_b_c_A": [5.282, 5.084, 5.201], "angles_deg": [90.0, 90.0, 98.5], "volume_per_cation_site_A3": 34.52, "by_element": {"Sn": {"coordination": 4.1, "bond_A": 2.209, "bader_charge_e": 1.45}, "Hf": {"coordination": 6.6, "bond_A": 2.125, "bader_charge_e": 2.71}, "Zr": {"coordination": 6.5, "bond_A": 2.134, "bader_charge_e": 2.67}, "O": {"coordination": 3.4, "bond_A": 2.132, "bader_charge_e": -1.35}}}, "r²SCAN": {"a_b_c_A": [5.319, 5.111, 5.197], "angles_deg": [90.0, 90.0, 98.8]}, "PBEsol": {"a_b_c_A": [5.289, 5.089, 5.191], "angles_deg": [90.0, 90.0, 99.0]}, "LDA": {"a_b_c_A": [5.23, 5.04, 5.16], "angles_deg": [90.0, 90.0, 98.8]}, "gap_eV": {"r²SCAN+rVV10": 3.12, "r²SCAN": 3.11, "PBEsol": 2.68, "LDA": 2.64, "HSE06": 3.84}, "last_filled_and_first_empty_levels'_shifts_from_the_polar_phase_eV": {"HSE06": [-0.17, 0.16]}, "lowest_sites_found": [{"what": "anion vacancy", "bonded_sites": ["Hf", "Sn", "Zr"], "nearest_dopant_A": 2.1, "nearest_vacancy_A": 7.5}, {"what": "anion vacancy", "bonded_sites": ["Hf", "Sn", "Zr"], "nearest_dopant_A": 2.1, "nearest_vacancy_A": 7.5}]}, "antipolar orthorhombic (Pbca)": {"search": "The last vacancy had 63 distinct sites, and r²SCAN+rVV10 refined 6.", "r²SCAN+rVV10": {"a_b_c_A": [5.247, 4.992, 5.089], "volume_per_cation_site_A3": 33.33, "by_element": {"Sn": {"coordination": 5.0, "bond_A": 2.283, "bader_charge_e": 1.45}, "Hf": {"coordination": 6.7, "bond_A": 2.126, "bader_charge_e": 2.72}, "Zr": {"coordination": 6.7, "bond_A": 2.146, "bader_charge_e": 2.68}, "O": {"coordination": 3.4, "bond_A": 2.138, "bader_charge_e": -1.35}}}, "r²SCAN": {"a_b_c_A": [5.259, 5.008, 5.106]}, "PBEsol": {"a_b_c_A": [5.243, 4.989, 5.085]}, "LDA": {"a_b_c_A": [5.201, 4.948, 5.041]}, "gap_eV": {"r²SCAN+rVV10": 2.96, "r²SCAN": 2.94, "PBEsol": 2.56, "LDA": 2.57, "HSE06": 3.63}, "last_filled_and_first_empty_levels'_shifts_from_the_polar_phase_eV": {"HSE06": [-0.04, 0.07]}, "lowest_sites_found": [{"what": "anion vacancy", "bonded_sites": ["Hf", "Sn", "Zr"], "nearest_dopant_A": 2.0, "nearest_vacancy_A": 6.5}, {"what": "anion vacancy", "bonded_sites": ["Hf", "Hf", "Sn"], "nearest_dopant_A": 2.0, "nearest_vacancy_A": 6.5}]}, "tetragonal (P4₂/nmc)": {"search": "The last vacancy had 63 distinct sites, and r²SCAN+rVV10 refined 6.", "r²SCAN+rVV10": {"a_b_c_A": [5.194, 5.073, 5.075], "volume_per_cation_site_A3": 33.43, "by_element": {"Sn": {"coordination": 4.2, "bond_A": 2.194, "bader_charge_e": 1.44}, "Hf": {"coordination": 6.3, "bond_A": 2.128, "bader_charge_e": 2.73}, "Zr": {"coordination": 6.6, "bond_A": 2.145, "bader_charge_e": 2.69}, "O": {"coordination": 3.3, "bond_A": 2.14, "bader_charge_e": -1.36}}, "rms_shift_from_the_pure_phase_A": 0.2, "share_of_Hf_and_Zr_with_eight_bonds_of_those_that_vacancies_allow": 0.89}, "r²SCAN": {"a_b_c_A": [5.223, 5.086, 5.093]}, "PBEsol": {"a_b_c_A": [5.179, 5.069, 5.074]}, "LDA": {"a_b_c_A": [5.118, 5.029, 5.032]}, "gap_eV": {"r²SCAN+rVV10": 3.19, "r²SCAN": 3.19, "PBEsol": 2.8, "LDA": 2.76, "HSE06": 3.94}, "last_filled_and_first_empty_levels'_shifts_from_the_polar_phase_eV": {"HSE06": [0.2, 0.63]}, "lowest_sites_found": [{"what": "anion vacancy", "bonded_sites": ["Hf", "Sn", "Zr", "Zr"], "nearest_dopant_A": 2.1, "nearest_vacancy_A": 5.7}, {"what": "anion vacancy", "bonded_sites": ["Hf", "Hf", "Sn", "Zr"], "nearest_dopant_A": 2.1, "nearest_vacancy_A": 5.7}]}, "non-polar orthorhombic (Pbcn)": {"search": "The last vacancy had 63 distinct sites, and r²SCAN+rVV10 refined 6.", "r²SCAN+rVV10": {"a_b_c_A": [5.614, 4.977, 5.173], "volume_per_cation_site_A3": 36.13, "by_element": {"Sn": {"coordination": 5.0, "bond_A": 2.232, "bader_charge_e": 1.59}, "Hf": {"coordination": 5.7, "bond_A": 2.074, "bader_charge_e": 2.72}, "Zr": {"coordination": 5.6, "bond_A": 2.095, "bader_charge_e": 2.68}, "O": {"coordination": 2.9, "bond_A": 2.085, "bader_charge_e": -1.36}}}, "r²SCAN": {"a_b_c_A": [5.714, 4.949, 5.218]}, "PBEsol": {"a_b_c_A": [5.632, 4.968, 5.173]}, "gap_eV": {"r²SCAN+rVV10": 2.03, "r²SCAN": 1.87, "PBEsol": 1.7, "HSE06": 2.52}, "last_filled_and_first_empty_levels'_shifts_from_the_polar_phase_eV": {"HSE06": [1.18, 0.19]}, "lowest_sites_found": [{"what": "anion vacancy", "bonded_sites": ["Hf", "Sn", "Zr"], "nearest_dopant_A": 2.0, "nearest_vacancy_A": 3.3}, {"what": "anion vacancy", "bonded_sites": ["Hf", "Sn", "Zr"], "nearest_dopant_A": 2.0, "nearest_vacancy_A": 3.3}]}}, "r²SCAN+rVV10_structure_of_the_polar_phase": {"cell_A": [[10.543, 0.0, 0.0], [0.0, 10.046, 0.0], [0.0, 0.0, 10.161]], "fractional_positions": {"Sn": "0.9991 0.9748 0.9966; 0.2448 0.4814 0.2576", "Hf": "0.0179 0.0117 0.4993; 0.9812 0.2436 0.7528; 0.0168 0.5076 0.4979; 0.9894 0.7390 0.2518; 0.2674 0.2383 0.5065; 0.2675 0.7410 0.4941; 0.4958 0.2425 0.2599; 0.4835 0.2458 0.7525; 0.5121 0.5119 0.9981; 0.5169 0.5129 0.4992; 0.4851 0.7448 0.2503; 0.7328 0.0135 0.7491; 0.7646 0.2459 0.9987; 0.7695 0.2433 0.5007; 0.7551 0.7428 0.0079", "Zr": "0.9853 0.2421 0.2460; 0.0161 0.5174 0.0015; 0.9877 0.7397 0.7365; 0.2334 0.0156 0.2507; 0.2328 0.0068 0.7518; 0.2551 0.2392 0.9887; 0.2321 0.5108 0.7467; 0.2682 0.7426 0.0020; 0.5130 0.0143 0.0036; 0.5171 0.0096 0.5015; 0.4827 0.7437 0.7480; 0.7402 0.0117 0.2466; 0.7353 0.5089 0.2516; 0.7345 0.5119 0.7523; 0.7668 0.7451 0.4994", "O": "0.1426 0.1617 0.1348; 0.1178 0.1502 0.3804; 0.1334 0.1465 0.6286; 0.1085 0.1449 0.8785; 0.0547 0.4174 0.1821; 0.1834 0.4088 0.4496; 0.0620 0.4153 0.6837; 0.1814 0.4155 0.9316; 0.1270 0.6608 0.1189; 0.1221 0.6389 0.3703; 0.1324 0.6485 0.6186; 0.1143 0.6511 0.8695; 0.0658 0.9179 0.1936; 0.1859 0.9134 0.4332; 0.0649 0.9134 0.6807; 0.1902 0.9128 0.9325; 0.3860 0.1352 0.1269; 0.3700 0.1095 0.3758; 0.3861 0.1082 0.6271; 0.3631 0.1089 0.8748; 0.4323 0.3430 0.4319; 0.3145 0.3385 0.6865; 0.4282 0.3448 0.9325; 0.3958 0.6248 0.1163; 0.3722 0.6091 0.3724; 0.3818 0.6061 0.6212; 0.3651 0.6078 0.8717; 0.3239 0.8545 0.1774; 0.4348 0.8422 0.4306; 0.3151 0.8404 0.6763; 0.4375 0.8479 0.9242; 0.6364 0.1488 0.1273; 0.6212 0.1467 0.3767; 0.6345 0.1501 0.6265; 0.6095 0.1469 0.8778; 0.5554 0.4135 0.1807; 0.6801 0.4094 0.4292; 0.5646 0.4151 0.6829; 0.6816 0.4160 0.9319; 0.6349 0.6449 0.1276; 0.6186 0.6481 0.3756; 0.6344 0.6462 0.6256; 0.6136 0.6493 0.8778; 0.5707 0.9129 0.1789; 0.6866 0.9136 0.4301; 0.5678 0.9124 0.6796; 0.6922 0.9160 0.9324; 0.8864 0.1096 0.1168; 0.8695 0.1060 0.3734; 0.8849 0.1084 0.6219; 0.8518 0.1253 0.8640; 0.8111 0.3394 0.1808; 0.9312 0.3426 0.4292; 0.8147 0.3452 0.6763; 0.9272 0.3543 0.9257; 0.8801 0.6097 0.1247; 0.8687 0.6073 0.3742; 0.8835 0.6051 0.6233; 0.8657 0.6355 0.8765; 0.8206 0.8420 0.1790; 0.9385 0.8386 0.4351; 0.8186 0.8447 0.6837"}}, "notes_on_the_results": {"doubts": ["In LDA, the Pbcn phase relaxed to a structure nearer to the polar phase. It ended 0.10 Å rms from the pure polar phase, with 0 atoms over 0.7 Å from its sites, and 6% of the way to the antipolar phase."]}, "run_times": ["one phase's search with PET-MAD, and its r²SCAN+rVV10 relaxations in our DFT code, 10 runs (96 atoms): 169 to 606 s each on 8 vCPUs (AMD EPYC, Intel Xeon).", "r²SCAN+rVV10 single points in our DFT code with a vacancy on each distinct site, and relaxations with steps from PET-MAD, 10 runs (94 to 95 atoms): 1,741 to 5,262 s each on 8 vCPUs (AMD EPYC, Intel Xeon).", "tighter r²SCAN+rVV10 relaxations of the phases in our DFT code, 5 runs (94 atoms): 64 to 164 s each on 8 vCPUs (AMD EPYC, Intel Xeon).", "r²SCAN+rVV10 single points in our DFT code, with a search for lower electronic states and Bader charges (94 atoms): 1,404 s on 8 vCPUs (AMD EPYC).", "the phases, bands and saddle relaxed again in r²SCAN, in our DFT code, with steps from PET-MAD (94 atoms): 1,837 s on 8 vCPUs (AMD EPYC).", "tighter r²SCAN relaxations of the phases in our DFT code (94 atoms): 267 s on 8 vCPUs (AMD EPYC).", "r²SCAN single points in our DFT code, with a search for lower electronic states (94 atoms): 589 s on 8 vCPUs (AMD EPYC).", "the phases, bands and saddle relaxed again in PBEsol, in our DFT code, with steps from PET-MAD (94 atoms): 1,439 s on 8 vCPUs (AMD EPYC).", "tighter PBEsol relaxations of the phases in our DFT code (94 atoms): 196 s on 8 vCPUs (AMD EPYC).", "PBEsol single points in our DFT code, with a search for lower electronic states (94 atoms): 163 s on 8 vCPUs (AMD EPYC).", "the phases, bands and saddle relaxed again in LDA, in our DFT code, with steps from PET-MAD (94 atoms): 1,731 s on 8 vCPUs (AMD EPYC).", "tighter LDA relaxations of the phases in our DFT code (94 atoms): 122 s on 8 vCPUs (AMD EPYC).", "LDA single points in our DFT code, with a search for lower electronic states (94 atoms): 133 s on 8 vCPUs (AMD EPYC).", "HSE06 single points in our DFT code, with a search for lower electronic states, 2 runs (94 atoms): 14 to 73 s each on one H100."]}